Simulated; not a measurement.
{"series": "A vacancy of O, in a stack of amorphous HfO₂ between Ti₃AlC(001) electrodes, by its depth", "what_changes": "its depth", "about": "These values are gathered from the members' own records, and the series may have further members that aren't given here. A pair of members is compared in the methods that have both. The methods disagree on it if two put it in opposite orders, each by more than any stated margin, and it's otherwise too close to tell if one is within that margin. Signs are counted likewise. A percentage is null where the mean size is within the margin. Agreement between methods doesn't show that they're right.", "quantities": [{"quantity": "the formation energy at the electrode's Fermi level, with atoms from their elements, in eV", "methods_and_checks": ["Plane-wave PAW DFT, with waves that fade out about a cutoff of 510 eV and end at 561, a shifted 2×2×1 k-mesh and 0.2 eV of Gaussian smearing, extrapolated to none. The meta-GGA r²SCAN relaxed all the atoms, and so did the screened hybrid HSE06 for a defect that was put over 3.5 Å into the oxide. The other values, with the meta-GGA LAK's and the GGA PBEsol's, are single points on r²SCAN's structures. Each functional's last run had a search for lower electronic states, and a free spin unless a note says otherwise. A hybrid gives the oxide the widest gap of these, and is the least suited to the metal. Against 10 measured barriers for electrons, in stacks with stoichiometric interfaces, HSE06 was 1.34 eV off on average (42% of their size), mostly too low. That failed our check, as it did no better between like cases than predicting no change. Against 8 measured barriers for electrons, in stacks with oxidised interfaces, HSE06 was 0.80 eV off on average (25% of their size), mostly too low. That failed our check, as it did no better between like cases than predicting no change. A defect's shift of the barrier had the measured sign in 9 of 9 cases in HSE06, as a median over sites, though 7 of those medians were under 0.1 eV. No formation energy or size of a shift was checked. The members also differ in their sites' own bonding. The cell is neutral, so any charge on the defect comes from the electrodes, whose Fermi level sets it. Every value is for this cell's 7.2 × 10¹³ defects per cm², with no correction to a lone defect. Inside the oxide that density favours smaller charges, lowers a positive defect's levels and raises a negative one's. No value has vibrations or temperature."], "members": [{"member": "1.8 Å from the electrode's outer plane at interface 1, where O237 had two Hf and one Al", "note": "In r²SCAN and PBEsol the oxide's inner atoms hold a little charge at the Fermi level, in the tails of the electrode's states or in states of their own. With a free spin HSE06 makes a false magnet of this electrode (0.10 μB on its average atom), so its values here have no spin. In LAK the spins of far atoms differ from the clean stack's, which adds noise to that energy.", "HSE06": 5.46, "LAK": 5.58, "r²SCAN": 5.65, "PBEsol": 5.31}, {"member": "3.8 Å from the electrode's outer plane at interface 1, in the amorphous HfO₂, where O201 had four Hf", "note": "In r²SCAN the oxide's inner atoms hold a little charge at the Fermi level, in the tails of the electrode's states or in states of their own. With a free spin HSE06 makes a false magnet of this electrode (0.10 μB on its average atom), which its values here include.", "HSE06": 6.23, "LAK": 6.45, "r²SCAN": 6.5}, {"member": "6.1 Å from the electrode's outer plane at interface 1, in the amorphous HfO₂, where O245 had three Hf", "note": "Its charge state is 0 in HSE06, LAK and r²SCAN. In r²SCAN the oxide's inner atoms hold a little charge at the Fermi level, in the tails of the electrode's states or in states of their own. With a free spin HSE06 makes a false magnet of this electrode (0.10 μB on its average atom), which its values here include.", "HSE06": 6.31, "LAK": 6.44, "r²SCAN": 6.54}, {"member": "7.0 Å from the electrode's outer plane at interface 1, in the amorphous HfO₂, where O267 had four Hf", "note": "Its charge state is 0 in HSE06, LAK and r²SCAN. In r²SCAN the oxide's inner atoms hold a little charge at the Fermi level, in the tails of the electrode's states or in states of their own. With a free spin HSE06 makes a false magnet of this electrode (0.10 μB on its average atom), which its values here include.", "HSE06": 6.09, "LAK": 6.39, "r²SCAN": 6.41}, {"member": "9.2 Å from the electrode's outer plane at interface 1, in the amorphous HfO₂, where O220 had four Hf", "note": "Its charge state is 0 in HSE06, LAK and r²SCAN. In r²SCAN the oxide's inner atoms hold a little charge at the Fermi level, in the tails of the electrode's states or in states of their own. With a free spin HSE06 makes a false magnet of this electrode (0.10 μB on its average atom), which its values here include.", "HSE06": 6.3, "LAK": 6.6, "r²SCAN": 6.6}, {"member": "7.4 Å from the electrode's outer plane at interface 2, in the amorphous HfO₂, where O278 had three Hf", "note": "Its charge state is 0 in HSE06, LAK and r²SCAN. In r²SCAN the oxide's inner atoms hold a little charge at the Fermi level, in the tails of the electrode's states or in states of their own. With a free spin HSE06 makes a false magnet of this electrode (0.10 μB on its average atom), which its values here include.", "HSE06": 6.11, "LAK": 6.22, "r²SCAN": 6.34}, {"member": "5.3 Å from the electrode's outer plane at interface 2, in the amorphous HfO₂, where O178 had four Hf", "note": "Its charge state is 0 in HSE06, LAK and r²SCAN. In r²SCAN the oxide's inner atoms hold a little charge at the Fermi level, in the tails of the electrode's states or in states of their own. With a free spin HSE06 makes a false magnet of this electrode (0.10 μB on its average atom), so its values here have no spin.", "HSE06": 6.61, "LAK": 6.85, "r²SCAN": 6.92}, {"member": "3.6 Å from the electrode's outer plane at interface 2, in the amorphous HfO₂, where O162 had three Hf", "note": "In r²SCAN the oxide's inner atoms hold a little charge at the Fermi level, in the tails of the electrode's states or in states of their own. With a free spin HSE06 makes a false magnet of this electrode (0.10 μB on its average atom), which its values here include. In HSE06, LAK and r²SCAN the spins of far atoms differ from the clean stack's, which adds noise to that energy.", "HSE06": 6.58, "LAK": 6.88, "r²SCAN": 6.89}, {"member": "2.1 Å from the electrode's outer plane at interface 2, where O217 had two Hf and one Ti", "note": "The barrier's shift is this form's, and not the defect's in general. In r²SCAN another form is 0.06 eV higher, and at this cell's density shifts it by +0.14 eV instead of +0.02. In r²SCAN and PBEsol the oxide's inner atoms hold a little charge at the Fermi level, in the tails of the electrode's states or in states of their own. With a free spin HSE06 makes a false magnet of this electrode (0.10 μB on its average atom), so its values here have no spin.", "HSE06": 5.58, "LAK": 5.77, "r²SCAN": 5.85, "PBEsol": 5.61}], "agreement": {"margin": 0.05, "all methods": {"on_each_member's_sign": {"agree": 9, "disagree": 0}, "on_each_pair's_order": {"agree": 31, "disagree": 0, "too_close_to_tell": 5}}, "LAK against HSE06": {"on_each_member's_sign": {"agree": 9, "disagree": 0}, "on_each_pair's_order": {"agree": 31, "disagree": 0, "too_close_to_tell": 5}, "mean_difference": 0.212, "mean_absolute_difference_as_percent_of_the_mean_size": 3.5, "mean_absolute_difference_in_changes_between_members_as_percent_of_their_mean_size": 20.5}, "r²SCAN against HSE06": {"on_each_member's_sign": {"agree": 9, "disagree": 0}, "on_each_pair's_order": {"agree": 32, "disagree": 0, "too_close_to_tell": 4}, "mean_difference": 0.27, "mean_absolute_difference_as_percent_of_the_mean_size": 4.4, "mean_absolute_difference_in_changes_between_members_as_percent_of_their_mean_size": 11.5}, "PBEsol against HSE06": {"on_each_member's_sign": {"agree": 2, "disagree": 0}, "on_each_pair's_order": {"agree": 1, "disagree": 0}, "mean_difference": -0.06, "mean_absolute_difference_as_percent_of_the_mean_size": 1.6, "mean_absolute_difference_in_changes_between_members_as_percent_of_their_mean_size": 150.0}}}, {"quantity": "the shift of the electron barrier at the nearer interface, in eV", "methods_and_checks": ["Plane-wave PAW DFT, with waves that fade out about a cutoff of 510 eV and end at 561, a shifted 2×2×1 k-mesh and 0.2 eV of Gaussian smearing, extrapolated to none. The meta-GGA r²SCAN relaxed all the atoms, and so did the screened hybrid HSE06 for a defect that was put over 3.5 Å into the oxide. The other values, with the meta-GGA LAK's and the GGA PBEsol's, are single points on r²SCAN's structures. Each functional's last run had a search for lower electronic states, and a free spin unless a note says otherwise. A hybrid gives the oxide the widest gap of these, and is the least suited to the metal. Against 10 measured barriers for electrons, in stacks with stoichiometric interfaces, HSE06 was 1.34 eV off on average (42% of their size), mostly too low. That failed our check, as it did no better between like cases than predicting no change. Against 8 measured barriers for electrons, in stacks with oxidised interfaces, HSE06 was 0.80 eV off on average (25% of their size), mostly too low. That failed our check, as it did no better between like cases than predicting no change. A defect's shift of the barrier had the measured sign in 9 of 9 cases in HSE06, as a median over sites, though 7 of those medians were under 0.1 eV. No formation energy or size of a shift was checked. The members also differ in their sites' own bonding. The cell is neutral, so any charge on the defect comes from the electrodes, whose Fermi level sets it. Every value is for this cell's 7.2 × 10¹³ defects per cm², with no correction to a lone defect. Inside the oxide that density favours smaller charges, lowers a positive defect's levels and raises a negative one's. No value has vibrations or temperature."], "members": [{"member": "1.8 Å from the electrode's outer plane at interface 1, where O237 had two Hf and one Al", "note": "In r²SCAN and PBEsol the oxide's inner atoms hold a little charge at the Fermi level, in the tails of the electrode's states or in states of their own. With a free spin HSE06 makes a false magnet of this electrode (0.10 μB on its average atom), so its values here have no spin. In LAK the spins of far atoms differ from the clean stack's, which adds noise to that energy.", "HSE06": -0.02, "LAK": 0.0, "r²SCAN": -0.01, "PBEsol": -0.01}, {"member": "3.8 Å from the electrode's outer plane at interface 1, in the amorphous HfO₂, where O201 had four Hf", "note": "In r²SCAN the oxide's inner atoms hold a little charge at the Fermi level, in the tails of the electrode's states or in states of their own. With a free spin HSE06 makes a false magnet of this electrode (0.10 μB on its average atom), which its values here include.", "HSE06": 0.02, "LAK": 0.03, "r²SCAN": 0.02}, {"member": "3.6 Å from the electrode's outer plane at interface 2, in the amorphous HfO₂, where O162 had three Hf", "note": "In r²SCAN the oxide's inner atoms hold a little charge at the Fermi level, in the tails of the electrode's states or in states of their own. With a free spin HSE06 makes a false magnet of this electrode (0.10 μB on its average atom), which its values here include. In HSE06, LAK and r²SCAN the spins of far atoms differ from the clean stack's, which adds noise to that energy.", "HSE06": -0.14, "LAK": -0.06, "r²SCAN": -0.05}, {"member": "2.1 Å from the electrode's outer plane at interface 2, where O217 had two Hf and one Ti", "note": "The barrier's shift is this form's, and not the defect's in general. In r²SCAN another form is 0.06 eV higher, and at this cell's density shifts it by +0.14 eV instead of +0.02. In r²SCAN and PBEsol the oxide's inner atoms hold a little charge at the Fermi level, in the tails of the electrode's states or in states of their own. With a free spin HSE06 makes a false magnet of this electrode (0.10 μB on its average atom), so its values here have no spin.", "HSE06": 0.01, "LAK": 0.02, "r²SCAN": 0.02, "PBEsol": 0.03}], "agreement": {"margin": 0.02, "all methods": {"on_each_member's_sign": {"agree": 1, "disagree": 0, "too_close_to_tell": 3}, "on_each_pair's_order": {"agree": 4, "disagree": 0, "too_close_to_tell": 2}}, "LAK against HSE06": {"on_each_member's_sign": {"agree": 1, "disagree": 0, "too_close_to_tell": 3}, "on_each_pair's_order": {"agree": 4, "disagree": 0, "too_close_to_tell": 2}, "mean_difference": 0.03, "mean_absolute_difference_as_percent_of_the_mean_size": 63.2, "mean_absolute_difference_in_changes_between_members_as_percent_of_their_mean_size": 43.1}, "r²SCAN against HSE06": {"on_each_member's_sign": {"agree": 1, "disagree": 0, "too_close_to_tell": 3}, "on_each_pair's_order": {"agree": 5, "disagree": 0, "too_close_to_tell": 1}, "mean_difference": 0.0275, "mean_absolute_difference_as_percent_of_the_mean_size": 57.9, "mean_absolute_difference_in_changes_between_members_as_percent_of_their_mean_size": 52.9}, "PBEsol against HSE06": {"on_each_member's_sign": {"agree": 0, "disagree": 0, "too_close_to_tell": 2}, "on_each_pair's_order": {"agree": 1, "disagree": 0}, "mean_difference": 0.015, "mean_absolute_difference_as_percent_of_the_mean_size": null, "mean_absolute_difference_in_changes_between_members_as_percent_of_their_mean_size": 33.3}}}]}